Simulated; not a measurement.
{"formula": "CaIrIn5", "space_group": "P4/mmm", "property": "orbital make-up of the electronic states", "method": {"name": "r²SCAN, with Löwdin's projections of the states", "program": "our DFT code", "known_error": "In our tests on 61 crystals, our DFT code and VASP agreed within 0.05 eV on a centre and 1 point on a share nine times in ten, but another choice of orbitals often changes a share by 10 to 60% of itself, and typically moves a centre by 0.1 eV, or by 0.3 for an early metal's d and 0.7 for a metal's p."}, "notes": ["Our DFT code projects the states on free atoms' orbitals, made orthogonal by Löwdin's method, and our own script averages over energy, so counts and shares are approximate.", "A shell's centre is the mean energy of the middle 80% of its filled states, over all its element's atoms, and its marks are the means around their 10% and 90% points. Its count includes its share of the bonds, so a formally empty shell has one too.", "Energies are from the Fermi level, and states are counted down to −12 eV, or −17 for In 5s and In 5p. A shell may have gaps between its marks, so its centre is a mean and needn't be a level. Weight in a distant band can pull a mark far out, and the centre too.", "Densities of states are of both spins, and are converged to about 5%, except beside narrow peaks and in dips. Those at the Fermi level are averaged over about 0.1 eV, so beside a steep edge they take in its tail.", "The rest of the states lies in shells that aren't named, such as most elements' outer s, or in no orbital, as between the atoms. Most metals' empty p shells aren't projected on, so their neighbours' counts and shares take in part of that weight.", "The empty d shell of Ca is projected on for the shares, and not for the counts.", "The d shell of Ca is wide enough to take in part of the neighbours' states, so its weight at the Fermi level can be too high.", "These states are calculated without spin–orbit coupling, which would split In 5p and Ir 5d."], "structure": {"cell": {"a": 4.665, "c": 7.508}, "sites": [["Ca", "1a", 0, 0, 0], ["Ir", "1b", 0, 0, 0.5], ["In", "1c", 0.5, 0.5, 0], ["In", "4i", 0, 0.5, 0.3019]], "relaxed_in": "r²SCAN", "starting_structure": "a calculated one from the Open Quantum Materials Database"}, "values": {"filled_shells": {"Ir 5d": {"electrons_per_atom": 8.2, "centre_eV": -2.57, "lower_mark_eV": -4.4, "upper_mark_eV": -1.1}, "In 5s": {"electrons_per_atom": 1.2, "centre_eV": -5.62, "lower_mark_eV": -8.5, "upper_mark_eV": -1.9}, "In 5p": {"electrons_per_atom": 2.1, "centre_eV": -3.18, "lower_mark_eV": -7.3, "upper_mark_eV": -0.6}}, "states_at_the_fermi_level_per_eV_per_atom": 0.32, "mean_states_per_eV_per_atom_in_ranges_from_the_fermi_level": {"−1.5 to 0 eV": 0.48, "−0.3 to 0 eV": 0.37, "0 to 0.3 eV": 0.33, "0 to 1.5 eV": 0.39}, "shares_at_the_fermi_level_percent": {"In 5p": 56, "Ir 5d": 17, "Ca 3d": 14, "In 5s": 10, "the rest": 4}, "states_at_the_fermi_level_per_eV_per_atom_of_its_element": {"Ca 3d": 0.33, "Ir 5d": 0.38, "In 5s": 0.043, "In 5p": 0.25}}, "ground_state": {"method": "r²SCAN", "program": "our DFT code", "energy_above_hull_meV_per_atom": 0, "magnetic_order": "none"}, "notes_on_the_results": {"notes": ["Within 1.5 eV of the Fermi level the density of states, per eV and atom and averaged over about 0.1 eV, is highest (0.67) at the lower end of that range. Within 1.5 eV of the Fermi level it is lowest (0.28) at +0.55 eV."]}, "run_times": {"this_property": ["Our DFT code, r²SCAN single point with density of states, 2 runs (7 atoms, 320 k-points, 1,764-point k-mesh for the density of states): 34 to 36 s each on 4 vCPUs (AMD EPYC).", "Of these, the runs added for the analysis of the shells (methods run: r²SCAN) used 2.4 vCPU-minutes.", "Of these, the runs added for the analysis of the Fermi level (methods run: r²SCAN) used 2.3 vCPU-minutes.", "A calculation may also rest on runs that weren't added for it."]}}